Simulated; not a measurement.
{"formula": "PbZrCl6", "space_group": "C2/m", "property": "Bader charges", "method": {"name": "r²SCAN+rVV10, with Bader's analysis of the density", "program": "our DFT code", "known_error": "In our tests on over 100 crystals, our DFT code's and VASP's mean charges of an element differed by 0.01 e in the median, and by about 0.3 e at most, in perchlorates, where our DFT code's match a calculation with all the electrons."}, "notes": ["A Bader charge is not an oxidation state: in a salt it's usually smaller, and in an alloy it also counts how the atoms share the space.", "Our own script averages the atoms' charges, and gives any maximum of the density on a bond between two like atoms of a non-metal or metalloid to those atoms.", "The values leave out spin–orbit coupling.", "The remaining notes are on the crystal's structure and ground state.", "The gap of a halide in r²SCAN+rVV10 is typically 25 to 35% too narrow, by our tests.", "With spin–orbit coupling a gap in r²SCAN+rVV10 is usually too narrow, so it needn't be nearer the real one than the gap without."], "values": {"mean_charges_e": {"Pb": 1.39, "Zr": 2.45, "Cl": -0.64}, "mean_basin_volumes_Å3": {"Pb": 24.2, "Zr": 11.7, "Cl": 31.8}}, "structure": {"cell": {"a": 6.787, "b": 10.642, "c": 6.548, "beta": 105.49}, "sites": [["Pb", "2a", 0, 0, 0], ["Zr", "2d", 0, 0.5, 0.5], ["Cl", "4i", 0.2423, 0, 0.7021], ["Cl", "8j", 0.1977, 0.3358, 0.7375]], "relaxed_in": "r²SCAN+rVV10", "starting_structure": "a calculated one from the Alexandria database"}, "ground_state": {"method": "r²SCAN+rVV10", "program": "our DFT code", "energy_above_hull_meV_per_atom": 30, "magnetic_order": "none"}, "run_times": {"this_property": ["Our DFT code, r²SCAN+rVV10 single point with Bader charges (8 atoms, 180 k-points): 16 s on 4 vCPUs (AMD EPYC)."]}}